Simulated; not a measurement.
{"material": "amorphous Hf₆₁Lu₂₉Si₁₀ oxide", "family": "amorphous high-κ oxides", "design": {"base": "Hf", "second": "Si", "second_percent": 10, "third": "Lu", "third_percent": 29, "fourth": null, "fourth_percent": 0, "nitrogen": 0}, "nominal_atomic_percent": {"Hf": 21.37, "Lu": 10.16, "O": 64.97, "Si": 3.5}, "method": "One cell of this glass, which learned potentials quenched from the melt and DFT then relaxed. One cell's values scatter about the glass's. Springs kept the hot anions from pairing. So fast a quench leaves more disorder than a real glass has, and the composition may really crystallise or unmix. VASP then calculated the cells in r²SCAN+rVV10 at one k-point, without spin. A cell counts as relaxed if no force is over 0.15 eV/Å. A learned potential proposes how the ions follow a strain or a field, and directions in which it slides are pinned. That can leave one cell's modulus a fifth too high. The moduli are Voigt's averages, an upper bound. Neighbours are counted within 1.32 times the cation's usual distance to its three nearest anions, and their means are over the cations. The mean bond length averages each kind of bond's median. The formation energy is from the elements' crystals and molecules, whose runs had their own cutoff and k-meshes, with no correction. The electrons' responses are plain r²SCAN's. The spectrum is of independent electrons on a finer mesh, with the empty bands raised by HSE06's shift. Tauc's line is fitted where α is 30,000 to 200,000 per cm, and no gap is given where it ends well below the cells' lowest transitions. The index is at 633 nm, from ε∞ in a finite field, with that spectrum's dispersion.", "check_against_measurements": {"summary": "Against measurements on dense films and bulk glasses of oxides and oxynitrides, this method's mean error, and its root-mean-square error in a change, were: density 1% low and 5% (45 cases); Young's modulus 18% low and 21% (29 cases); index 1% high and 3% (34 cases); dielectric constant κ 3% low and 37% (76 cases); Tauc gap 13% low and 23% (31 cases, and 1 with no value). Over amorphous materials of all sorts, they were 1% high and 2% for 50 bond lengths, and 1% high and 13% for 53 coordination numbers. No formation energy or thermal conductivity was compared.", "properties": {"density": {"bar": "met", "least_change_taken_as_resolved": "12%"}, "Young's modulus": {"bar": "missed, with an error in a change of 21% (23% among films), against a bar of 11% and 64% for predicting no change", "least_change_taken_as_resolved": "26%"}, "refractive index": {"bar": "missed, with an error in a change of 4.1% among films, against a bar of 3.5% and 19% for predicting no change", "least_change_taken_as_resolved": "7%"}, "dielectric constant κ": {"bar": "missed, with an error in a change of 37% (45% among films), against a bar of 15% and 90% for predicting no change", "least_change_taken_as_resolved": "57%"}, "Tauc gap": {"bar": "missed, with an error in a change of 23%, against a bar of 9% and 39% for predicting no change", "least_change_taken_as_resolved": "26%"}, "mean bond length": {"bar": "missed, with an error in a change of 2.7% among films, against a bar of 2% and 22% for predicting no change", "least_change_taken_as_resolved": "4%"}, "mean coordination number": {"bar": "missed, with an error in a change of 13% (15% among films), against a bar of 10% and 69% for predicting no change", "least_change_taken_as_resolved": "17%"}}}, "atoms_in_the_cell": {"Hf": 21, "Lu": 10, "O": 63, "Si": 3}, "density_g_per_cm3": 8.694, "youngs_modulus_gpa": 132.803, "mean_coordination": 6.206, "mean_bond_length_angstrom": 2.121, "formation_energy_ev_per_atom": -3.687, "bulk_modulus_gpa": 112.122, "shear_modulus_gpa": 50.977, "failures": [], "structure_from_the_learned_potential": {"cubic_cell_side_angstrom": 10.848, "positions_angstrom": {"Hf": [[4.936, 0.484, 10.61], [0.267, 2.953, 2.56], [4.125, 4.05, 9.188], [4.997, 6.52, 6.945], [3.333, 0.301, 2.67], [6.264, 8.913, 1.376], [4.391, 3.364, 1.924], [0.361, 10.461, 2.583], [8.364, 1.116, 2.178], [10.502, 10.469, 7.771], [3.574, 6.467, 0.41], [1.131, 8.455, 0.144], [10.437, 2.829, 8.053], [8.981, 9.171, 10.504], [7.556, 3.013, 9.891], [2.532, 4.034, 5.698], [8.427, 0.546, 5.321], [6.826, 6.567, 9.801], [7.76, 8.829, 7.333], [2.599, 1.235, 7.557], [6.976, 3.893, 6.708]], "Lu": [[2.798, 9.227, 5.553], [1.637, 1.338, 10.762], [1.795, 5.952, 3.242], [0.215, 4.722, 10.682], [5.19, 1.183, 5.288], [5.423, 6.041, 3.628], [8.139, 4.437, 2.091], [4.089, 9.134, 8.596], [9.222, 5.916, 7.76], [1.737, 6.402, 8.342]], "O": [[1.381, 3.923, 3.951], [5.045, 3.741, 0.09], [0.013, 9.518, 9.574], [9.697, 2.917, 10.011], [5.458, 9.369, 10.294], [7.686, 4.997, 10.634], [8.131, 7.322, 6.014], [4.862, 6.216, 9.534], [10.351, 9.031, 1.307], [5.828, 5.183, 5.643], [3.548, 5.062, 7.417], [7.672, 7.775, 0.406], [0.64, 1.182, 8.783], [10.174, 6.555, 4.565], [1.286, 2.765, 6.803], [2.793, 7.944, 9.9], [8.674, 4.877, 5.838], [1.536, 1.361, 2.854], [6.924, 5.799, 7.906], [5.9, 8.193, 7.848], [3.37, 5.07, 1.944], [5.981, 4.201, 2.731], [7.126, 0.8, 3.719], [1.914, 10.28, 1.041], [2.065, 7.273, 1.539], [3.477, 5.481, 4.527], [9.156, 2.81, 3.164], [6.724, 9.974, 5.751], [8.505, 3.655, 8.032], [1.551, 7.626, 4.746], [8.504, 10.149, 8.742], [9.65, 1.348, 6.844], [10.336, 4.824, 1.857], [3.76, 2.452, 6.268], [0.082, 4.788, 8.458], [4.022, 10.698, 6.831], [3.623, 1.601, 0.95], [10.827, 7.464, 7.112], [3.239, 7.71, 7.196], [9.254, 9.77, 6.273], [7.73, 6.037, 3.576], [5.909, 3.472, 8.381], [4.539, 10.132, 4.272], [2.493, 5.178, 10.047], [8.469, 7.617, 8.904], [2.008, 9.936, 3.685], [6.467, 1.328, 9.81], [7.597, 2.568, 1.048], [1.287, 3.193, 0.828], [6.603, 8.648, 3.349], [3.322, 0.13, 9.401], [1.43, 10.395, 6.834], [7.035, 2.017, 6.02], [10.348, 1.081, 1.393], [0.259, 6.856, 10.132], [7.862, 10.308, 0.95], [5.078, 7.808, 5.23], [5.026, 10.496, 1.667], [5.198, 7.141, 1.472], [1.202, 5.521, 6.206], [9.655, 0.121, 3.771], [4.221, 1.939, 3.493], [2.9, 2.538, 9.13]], "Si": [[5.811, 9.15, 4.634], [0.487, 6.883, 5.684], [8.6, 6.219, 4.9]]}}, "structure_relaxed_by_dft": {"cubic_cell_side_angstrom": 10.797, "positions_angstrom": {"Hf": [[4.947, 0.451, 10.533], [0.279, 2.94, 2.569], [4.042, 4.043, 9.061], [4.93, 6.479, 6.936], [3.392, 0.295, 2.633], [6.381, 8.857, 1.267], [4.266, 3.395, 1.973], [0.412, 10.435, 2.601], [8.357, 1.045, 2.134], [10.478, 10.421, 7.753], [3.605, 6.258, 0.356], [1.285, 8.488, 0.201], [10.426, 2.836, 8.012], [9.171, 8.845, 10.425], [7.627, 2.958, 9.842], [2.508, 4.036, 5.694], [8.411, 0.562, 5.284], [6.688, 6.51, 9.868], [7.72, 8.794, 7.307], [2.598, 1.214, 7.53], [6.886, 3.863, 6.734]], "Lu": [[2.822, 9.176, 5.511], [1.616, 1.393, 10.734], [1.687, 5.968, 3.268], [0.203, 4.82, 10.69], [5.182, 1.163, 5.277], [5.305, 5.978, 3.639], [8.074, 4.385, 2.101], [4.081, 9.067, 8.547], [9.096, 5.862, 7.754], [1.686, 6.428, 8.257]], "O": [[1.43, 3.882, 3.933], [4.644, 4.251, 0.163], [0.22, 9.503, 9.52], [9.734, 2.912, 10.006], [5.557, 9.323, 10.162], [7.598, 4.898, 10.592], [8.022, 7.278, 5.993], [4.74, 6.21, 9.237], [10.434, 9.007, 1.364], [5.74, 5.102, 5.626], [3.403, 5.041, 7.381], [7.799, 7.599, 0.473], [0.651, 1.193, 8.74], [10.043, 6.541, 4.534], [1.285, 2.762, 6.78], [2.808, 7.849, 9.844], [8.566, 4.826, 5.814], [1.599, 1.375, 2.818], [6.826, 5.726, 7.897], [5.855, 8.18, 7.723], [3.485, 5.225, 2.205], [5.924, 4.118, 2.701], [7.105, 0.754, 3.667], [2.024, 10.27, 1.038], [2.104, 7.159, 1.501], [3.391, 5.579, 4.672], [9.109, 2.757, 3.163], [6.717, 9.899, 5.668], [8.472, 3.612, 8.001], [1.435, 7.668, 4.737], [8.605, 9.983, 8.758], [9.619, 1.363, 6.822], [10.293, 4.826, 1.938], [3.775, 2.477, 6.299], [0.048, 4.825, 8.464], [4.036, 10.648, 6.793], [3.72, 1.657, 0.91], [10.686, 7.472, 7.109], [3.165, 7.683, 7.139], [9.209, 9.746, 6.243], [7.608, 5.979, 3.567], [5.857, 3.417, 8.448], [4.549, 10.097, 4.212], [2.326, 5.194, 9.951], [8.311, 7.517, 8.883], [2.069, 9.883, 3.63], [6.474, 1.314, 9.762], [7.553, 2.506, 1.038], [1.387, 3.296, 0.9], [6.451, 8.462, 3.25], [3.322, 0.126, 9.345], [1.445, 10.371, 6.765], [7.014, 2.002, 6.005], [10.371, 1.117, 1.383], [10.78, 7.033, 10.257], [7.979, 10.143, 0.929], [5.006, 7.776, 5.203], [5.054, 10.395, 1.612], [5.395, 7.017, 0.967], [1.091, 5.512, 6.147], [9.648, 0.126, 3.749], [4.183, 1.965, 3.505], [2.845, 2.521, 9.121]], "Si": [[5.787, 9.073, 4.571], [0.384, 6.896, 5.667], [8.482, 6.171, 4.884]]}}, "run_times": ["melt and quench on the learned potential PET-MAD-S 1.6 (with VASP's single points, to correct its pressure), 6 runs (97 to 100 atoms): 8,935 to 11,709 s each on 4 vCPUs (AMD EPYC).", "r²SCAN+rVV10 relaxation in VASP, 6 runs (97 to 100 atoms): 1,129 to 4,322 s each on 16 vCPUs (AMD EPYC).", "r²SCAN response to a field in VASP, 4 runs (97 to 100 atoms): 2,068 to 3,582 s each on 16 vCPUs (AMD EPYC).", "r²SCAN+rVV10 force constants in VASP, 4 runs (97 to 100 atoms): 780 to 1,662 s each on 16 vCPUs (AMD EPYC).", "r²SCAN+rVV10 elastic constants in VASP, 6 runs (97 to 100 atoms): 1,964 to 4,833 s each on 16 vCPUs (AMD EPYC).", "HSE06 levels in VASP, 4 runs (97 to 100 atoms): 347 to 593 s each on 16 vCPUs (AMD EPYC, Intel Xeon).", "r²SCAN optical spectrum in VASP, 4 runs (97 to 100 atoms): 1,273 to 1,512 s each on 16 vCPUs (AMD EPYC)."]}